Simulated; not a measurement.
{"material": "amorphous SiO₂/largely crystalline HfO₂ with an oxide layer of 75% V and 25% Ti", "family": "dipole layers between amorphous silica and largely crystalline hafnia", "design": {"dopant": "V", "codopant": "Ti", "share": 25}, "added_cations_1e14_per_cm2": {"Ti": 1.81, "V": 5.44}, "method": "Learned potentials made this structure. NEP89 quenched the two films, and PET-MAD relaxed them, and then, with every mass set to 25 u, melted the middle of the stack at 5000 K, held it at 3200 K for 4.5 ps, cooled it to 1400 K in 9 ps and then to 100 K, and relaxed it. r²SCAN at 500 eV (PAW, Γ point, dipole correction) then relaxed it for up to 12 steps, towards 0.12 eV/Å. Atoms tagged 0 stayed where the potentials put them, and those tagged 2 moved as one body. The undoped stacks' and crystalline oxides' values were calculated beforehand in the DFT code, with the same PAW files. A threshold shift is the vacuum step of a blank, which is the same stack with a layer of HfO₂, less this stack's.", "check_against_measurements": "This method missed its check: for six elements, differences between mean shifts were 0.32 V off, where 0.25 was allowed and predicting no change gives 0.44. That supports a large change's direction, and not its size. The other quantities are unchecked. Measured with Ti alone, in other stacks: about +0.25 V for 1 nm of its oxide (Maeng et al., Applied Physics Letters 96, 082905, 2010). No measured shift was compared for V.", "limits": "There is no silicon channel, gate metal or fixed charge, and the layer was put at the interface by hand. The potentials have no explicit long-range electrostatics. PET-MAD's energies favour large dipoles more than r²SCAN's do, so it probably exaggerates differences between layers. The slab's free faces can set its gap. The melt's height is fixed by an assumed volume for each oxide, which the added thickness mostly repeats.", "note": "This is one small glass. Its step scatters from glass to glass by 0.6 to 1.2 V, depending on the layer, so only the mean of many is a prediction. A state's shares are as the DFT code divides it among the atoms, and another division would give other shares.", "zero_of_the_shifts": "The blank only adds HfO₂ to HfO₂, which should shift nothing, yet its vacuum step lies 0.26 ± 0.05 V from that of the stack with no layer, for an unknown cause. So the zero of these shifts is unsure by about that much, and those from the blank were mostly more negative than the measured ones. This layer's mean shift is negative from the blank and positive from the stack with no layer, so the calculation doesn't show which way it moves a threshold.", "threshold_shift_of_all_cells_V": {"mean": -0.222, "standard_error": 0.061, "cells": 125, "mean_from_the_stack_with_no_layer": 0.061}, "r2SCAN": {"vacuum_step_hafnia_less_silica_eV": 0.028, "slab_gap_eV": 1.962, "highest_filled_state_shares": {"O": 0.94, "Si": 0.0, "Hf": 0.01, "V": 0.03, "Ti": 0.01}, "lowest_empty_state_shares": {"O": 0.26, "Si": 0.0, "Hf": 0.04, "V": 0.7, "Ti": 0.0}, "threshold_shift_V": -1.417, "largest_force_left_eV_per_angstrom": 0.088, "dopants": {"Ti": {"effective_coordination_number": 4.27, "oxygen_bond_angstrom": 1.855, "share_of_its_oxygens_on_Si": 0.11, "share_of_its_oxygens_on_Hf": 0.67}, "V": {"effective_coordination_number": 4.14, "oxygen_bond_angstrom": 1.745, "share_of_its_oxygens_on_Si": 0.12, "share_of_its_oxygens_on_Hf": 0.64}}, "Si_O_Si_bridges": 45, "oxygens_on_one_Si": 5, "O_O_bonds": 0}, "structure_from_the_learned_potentials": {"cell_angstrom": [10.5, 10.5, 30.0], "elements": "O O O Si O O Si Si O O O O O O Si O O Si Si O O O Si O O Si Si Si Si O O O Si Si O O O O O O O O O Si O Si O O O O O O Si Si Si O Si O Si O Si O O Si O Si Si O O O O O O O Hf O O O Hf O O O Hf O O O O Hf Hf Hf O Hf Hf Hf O Hf Hf O Hf O Hf Hf O O O Hf Hf O O O O O Hf O O O Hf O O O Hf Hf O Hf O Hf Hf O O O O O O O O O Hf O O O O O O O O O V O O O O O O V O O O Ti O V V O O O O V V Ti O O O", "tags": "001010111011001110000110000011110101011110001100110011000111111100001100212122211211121222112121112111212212211112122212222121111112221122221212111111111111111111111111111", "positions_angstrom": [[1.993, 1.491, 9.004], [4.124, 2.274, 7.607], [2.577, 8.698, 11.804], [9.264, 4.665, 6.083], [9.251, 0.698, 11.199], [5.684, 2.677, 5.576], [6.126, 10.116, 9.001], [4.014, 4.001, 11.222], [8.906, 2.8, 9.54], [8.797, 4.752, 7.637], [7.246, 9.108, 12.497], [1.029, 5.743, 9.853], [2.145, 7.383, 8.067], [10.11, 0.345, 8.759], [6.752, 5.209, 11.089], [0.197, 9.397, 12.501], [3.565, 3.616, 9.724], [0.971, 0.713, 7.996], [4.201, 2.12, 6.001], [4.209, 0.537, 5.639], [8.827, 8.846, 6.092], [4.593, 2.577, 11.772], [9.327, 1.31, 9.776], [0.707, 1.694, 6.714], [6.186, 9.282, 6.072], [2.077, 8.446, 6.834], [9.853, 7.606, 6.402], [4.667, 9.713, 6.46], [5.388, 1.176, 11.605], [5.006, 7.898, 12.006], [8.672, 5.934, 13.776], [6.948, 4.713, 9.522], [0.854, 7.152, 9.032], [0.24, 3.182, 13.223], [7.365, 2.613, 7.706], [5.16, 5.112, 11.273], [4.688, 10.034, 8.048], [4.401, 10.467, 12.0], [0.915, 6.719, 12.248], [0.64, 8.303, 10.156], [9.214, 3.117, 13.694], [10.065, 7.369, 8.028], [2.804, 2.816, 5.428], [7.881, 3.848, 8.624], [5.972, 0.901, 10.031], [7.282, 10.408, 13.501], [1.689, 9.894, 7.439], [1.978, 3.761, 7.705], [0.296, 4.069, 11.826], [7.224, 6.754, 11.19], [3.549, 8.567, 6.159], [7.71, 10.076, 8.095], [3.955, 9.0, 12.548], [1.244, 5.325, 11.446], [2.926, 2.761, 8.574], [8.186, 3.61, 5.409], [1.425, 3.113, 6.32], [6.333, 8.836, 9.944], [10.031, 0.354, 12.652], [8.856, 0.232, 13.735], [6.48, 8.157, 11.431], [0.564, 1.575, 12.889], [6.628, 1.136, 12.643], [1.053, 8.261, 11.73], [9.304, 6.249, 5.666], [7.235, 2.443, 6.084], [7.643, 9.903, 6.485], [7.726, 0.898, 5.793], [7.562, 4.238, 12.03], [2.727, 4.766, 11.834], [0.268, 4.088, 5.749], [0.856, 7.983, 5.851], [8.27, 4.809, 24.538], [1.623, 8.278, 20.42], [1.726, 3.056, 24.162], [2.224, 1.406, 16.386], [8.268, 1.31, 24.534], [0.254, 10.058, 22.777], [9.641, 8.307, 23.063], [4.103, 1.367, 20.936], [9.593, 0.238, 18.954], [0.252, 3.059, 22.775], [5.303, 8.279, 19.19], [6.58, 6.667, 18.918], [9.192, 6.325, 18.694], [2.977, 10.064, 22.579], [4.138, 8.222, 20.956], [1.727, 10.057, 24.164], [1.727, 6.556, 24.158], [6.977, 6.557, 24.166], [1.572, 4.822, 20.46], [2.722, 3.036, 20.49], [4.393, 8.309, 23.06], [2.707, 9.915, 20.517], [3.021, 8.309, 24.53], [8.177, 10.034, 20.369], [8.033, 6.698, 20.424], [6.836, 4.977, 20.713], [6.974, 3.057, 24.163], [1.544, 0.186, 18.898], [7.737, 3.127, 20.497], [10.474, 4.652, 19.147], [0.578, 1.308, 24.59], [4.012, 6.622, 18.954], [3.021, 4.807, 24.529], [9.64, 1.307, 23.063], [0.755, 0.041, 17.065], [5.83, 8.311, 24.591], [5.503, 3.056, 22.772], [4.138, 9.955, 19.15], [9.415, 1.408, 21.002], [9.899, 1.398, 16.465], [5.283, 1.227, 19.175], [2.979, 6.559, 22.574], [3.636, 2.581, 18.766], [5.505, 6.559, 22.776], [4.388, 1.307, 23.063], [0.58, 4.81, 24.588], [10.468, 6.555, 16.045], [8.228, 10.058, 22.579], [6.976, 10.058, 24.163], [9.639, 4.808, 23.063], [8.271, 8.307, 24.536], [5.423, 5.029, 19.182], [0.58, 8.305, 24.589], [2.625, 6.602, 20.412], [1.49, 4.971, 15.933], [6.933, 1.142, 20.515], [8.201, 4.162, 15.756], [1.517, 1.163, 21.085], [4.764, 1.058, 17.22], [8.227, 6.558, 22.58], [0.255, 6.557, 22.769], [5.829, 4.807, 24.587], [7.117, 2.316, 16.795], [0.018, 4.128, 17.137], [4.392, 4.807, 23.058], [5.827, 1.307, 24.589], [2.974, 3.053, 22.575], [3.02, 1.309, 24.538], [4.075, 4.673, 20.805], [8.225, 3.061, 22.579], [1.232, 6.314, 18.384], [5.507, 10.058, 22.77], [9.344, 4.813, 20.88], [1.2, 3.881, 14.307], [8.036, 4.494, 13.828], [5.704, 4.706, 17.154], [5.017, 8.519, 16.886], [6.551, 10.262, 14.944], [6.303, 4.457, 14.355], [6.829, 8.502, 20.534], [0.904, 2.754, 19.274], [3.572, 2.302, 16.828], [6.099, 3.107, 19.288], [6.666, 10.025, 18.398], [3.844, 8.895, 14.137], [8.945, 2.888, 16.891], [2.758, 6.563, 15.618], [6.246, 3.657, 15.962], [0.291, 1.248, 19.826], [4.724, 2.826, 15.536], [2.854, 3.973, 16.885], [8.845, 3.249, 18.813], [9.291, 8.325, 20.92], [6.476, 9.534, 16.611], [10.379, 7.124, 17.59], [3.376, 8.208, 15.764], [7.631, 8.481, 16.52], [10.28, 8.781, 17.561], [2.004, 9.214, 16.229]]}, "structure_after_r2SCAN": {"cell_angstrom": [10.5, 10.5, 30.0], "elements": "O O O Si O O Si Si O O O O O O Si O O Si Si O O O Si O O Si Si Si Si O O O Si Si O O O O O O O O O Si O Si O O O O O O Si Si Si O Si O Si O Si O O Si O Si Si O O O O O O O Hf O O O Hf O O O Hf O O O O Hf Hf Hf O Hf Hf Hf O Hf Hf O Hf O Hf Hf O O O Hf Hf O O O O O Hf O O O Hf O O O Hf Hf O Hf O Hf Hf O O O O O O O O O Hf O O O O O O O O O V O O O O O O V O O O Ti O V V O O O O V V Ti O O O", "tags": "001010111011001110000110000011110101011110001100110011000111111100001100212122211211121222112121112111212212211112122212222121111112221122221212111111111111111111111111111", "positions_angstrom": [[1.993, 1.491, 9.004], [4.124, 2.274, 7.607], [2.568, 8.629, 11.627], [9.264, 4.665, 6.083], [9.176, 0.658, 11.161], [5.684, 2.677, 5.576], [6.129, 10.111, 8.99], [3.979, 3.989, 11.232], [8.913, 2.801, 9.524], [8.797, 4.752, 7.637], [7.273, 9.068, 12.364], [1.022, 5.752, 9.851], [2.145, 7.383, 8.067], [10.11, 0.345, 8.759], [6.719, 5.164, 11.058], [0.249, 9.465, 12.473], [3.557, 3.616, 9.72], [0.971, 0.713, 7.996], [4.201, 2.12, 6.001], [4.209, 0.537, 5.639], [8.827, 8.846, 6.092], [4.575, 2.554, 11.741], [9.273, 1.291, 9.75], [0.707, 1.694, 6.714], [6.186, 9.282, 6.072], [2.077, 8.446, 6.834], [9.853, 7.606, 6.402], [4.667, 9.713, 6.46], [5.365, 1.154, 11.574], [5.005, 7.871, 11.936], [8.05, 6.123, 13.732], [6.891, 4.676, 9.484], [0.854, 7.152, 9.032], [0.092, 3.27, 13.221], [7.365, 2.613, 7.706], [5.122, 5.101, 11.256], [4.688, 10.034, 8.048], [4.347, 10.432, 11.82], [0.863, 6.745, 12.239], [0.564, 8.307, 10.129], [9.124, 3.314, 13.857], [10.065, 7.369, 8.028], [2.804, 2.816, 5.428], [7.881, 3.848, 8.624], [6.022, 0.895, 10.023], [7.248, 10.293, 13.448], [1.689, 9.894, 7.439], [1.978, 3.761, 7.705], [0.163, 4.138, 11.813], [7.204, 6.707, 11.079], [3.549, 8.567, 6.159], [7.71, 10.076, 8.095], [3.921, 8.974, 12.395], [1.189, 5.337, 11.45], [2.926, 2.761, 8.574], [8.186, 3.61, 5.409], [1.425, 3.113, 6.32], [6.304, 8.792, 9.866], [9.967, 0.37, 12.614], [8.804, 0.176, 13.696], [6.474, 8.105, 11.342], [0.389, 1.667, 12.851], [6.536, 1.048, 12.683], [1.02, 8.276, 11.688], [9.304, 6.249, 5.666], [7.235, 2.443, 6.084], [7.643, 9.903, 6.485], [7.726, 0.898, 5.793], [7.546, 4.194, 11.984], [2.662, 4.732, 11.813], [0.268, 4.088, 5.749], [0.856, 7.983, 5.851], [7.776, 4.562, 24.27], [1.188, 8.063, 20.064], [1.232, 2.809, 23.894], [1.817, 1.422, 16.131], [7.774, 1.063, 24.265], [-0.239, 9.81, 22.508], [9.147, 8.06, 22.795], [3.599, 1.116, 20.663], [9.232, -0.077, 18.754], [-0.241, 2.812, 22.506], [4.843, 7.978, 18.914], [6.109, 6.364, 18.671], [8.772, 6.156, 18.431], [2.484, 9.817, 22.31], [3.674, 7.988, 20.688], [1.233, 9.81, 23.896], [1.233, 6.309, 23.889], [6.484, 6.31, 23.897], [1.117, 4.66, 20.095], [2.229, 2.844, 20.234], [3.899, 8.062, 22.792], [2.29, 9.698, 20.222], [2.527, 8.062, 24.262], [7.735, 9.781, 20.104], [7.568, 6.432, 20.15], [6.371, 4.69, 20.448], [6.48, 2.81, 23.894], [1.208, 0.051, 18.613], [7.339, 2.882, 20.195], [10.015, 4.48, 18.816], [0.084, 1.061, 24.322], [3.551, 6.37, 18.699], [2.527, 4.56, 24.26], [9.147, 1.06, 22.794], [0.456, -0.06, 16.789], [5.336, 8.064, 24.322], [5.009, 2.809, 22.504], [3.784, 9.718, 18.873], [8.949, 1.234, 20.719], [9.533, 1.259, 16.285], [4.825, 1.037, 18.953], [2.485, 6.312, 22.306], [3.26, 2.484, 18.582], [5.011, 6.312, 22.507], [3.894, 1.06, 22.794], [0.086, 4.563, 24.32], [10.013, 6.409, 15.664], [7.735, 9.811, 22.311], [6.482, 9.81, 23.894], [9.145, 4.561, 22.795], [7.777, 8.06, 24.268], [4.949, 4.719, 18.924], [0.086, 8.058, 24.32], [2.197, 6.404, 20.18], [1.248, 5.005, 15.873], [6.483, 0.895, 20.249], [7.729, 4.315, 15.687], [1.025, 0.9, 20.853], [4.348, 1.012, 16.991], [7.733, 6.31, 22.312], [-0.239, 6.31, 22.5], [5.335, 4.56, 24.319], [6.795, 2.168, 16.178], [-0.36, 3.972, 16.814], [3.898, 4.56, 22.79], [5.333, 1.06, 24.32], [2.48, 2.806, 22.307], [2.526, 1.062, 24.27], [3.606, 4.438, 20.578], [7.731, 2.814, 22.31], [0.765, 6.116, 17.887], [5.013, 9.811, 22.501], [8.884, 4.556, 20.577], [1.155, 3.926, 14.218], [7.745, 4.578, 13.857], [5.272, 4.489, 16.885], [4.77, 8.278, 16.689], [6.533, 9.951, 14.856], [5.955, 4.267, 14.028], [6.376, 8.262, 20.215], [0.425, 2.543, 19.038], [3.194, 2.266, 16.572], [5.764, 2.85, 18.932], [6.421, 9.836, 18.089], [3.756, 8.91, 13.976], [8.606, 2.794, 16.557], [2.471, 6.573, 15.392], [5.826, 3.516, 15.631], [-0.154, 1.013, 19.587], [4.239, 2.748, 15.212], [2.571, 3.97, 16.823], [8.424, 3.048, 18.45], [8.815, 8.066, 20.662], [6.346, 9.139, 16.46], [9.872, 6.976, 17.198], [3.152, 8.186, 15.542], [7.441, 7.998, 16.488], [10.024, 8.632, 17.155], [1.806, 9.234, 15.946]]}, "run_times": ["melt and quench of 2 cells with the learned potential PET-MAD, 64 runs (171 atoms): 2,806 to 5,474 s each on 4 vCPUs (AMD EPYC, Intel Xeon).", "r²SCAN relaxation, 127 runs (171 atoms): 115 to 875 s each on 16 vCPUs (AMD EPYC, Intel Xeon).", "HSE06 single point, 4 runs (171 atoms): 516 to 1,240 s each on 16 vCPUs (AMD EPYC, Intel Xeon)."]}